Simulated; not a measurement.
{"formula": "MgNiAl", "space_group": "Imma", "property": "optical response and colour of a metal", "method": {"name": "r²SCAN", "program": "dft", "known_error": "In our tests on 21 metals, its reflectance near 633 nm missed the measured one by 4 percentage points in the median, but by 19 to 28 in copper, TiN and AuAl₂, and in an earlier test by 38 in VN."}, "notes": ["The spectrum is that of independent particles, without local fields or spin–orbit coupling. The free electrons' damping isn't calculated, but taken as 0.1 eV. The transitions between bands are smeared by 0.1 eV, and their lifetimes, which would smooth peaks and dips, are left out.", "A reflectance is a flat surface's at normal incidence, and the colour is that of its mirror reflection in daylight. They and ε are means over polarisations. The film is free-standing and has that mean ε, and the sunlight is AM1.5G. The sphere is far smaller than the wavelength, and a value for a range is a mean over photon energy. The dip is the lowest clear local minimum from 390 to 750 nm, and its place is only rough.", "The lowest plasmon is taken as the first energy at which ε₁ rises through zero with an ε₂ under 2, or under 5 if that zero is sharp. The strongest peak of energy loss can lie far higher. Over 8 eV ε₁ often grazes zero, so the plasmon can be many eV wide, and another zero could have counted. Its energy hasn't been tested against measurement."], "structure": {"cell": {"a": 5.089, "b": 5.124, "c": 6.738}, "sites": [["Mg", "4e", 0, 0.25, 0.6115], ["Ni", "4c", 0.25, 0.25, 0.25], ["Al", "4a", 0, 0, 0]], "relaxed_in": "r²SCAN", "starting_structure": "a calculated one from the Alexandria database"}, "values": {"unscreened_plasma_energy_of_free_electrons_eV": 4.97, "least_unscreened_plasma_energy_over_polarisations_eV": 3.88, "polarisation_of_plasmon_and_onset": "along c", "lowest_plasmon_eV": 15.17, "interband_onset_eV": null, "reflectance_percent": {"450 nm": 52, "550 nm": 54, "633 nm": 59, "650 nm": 60}, "permittivity_at_633_nm": {"ε1": -5.2, "ε2": 19}, "dip_in_reflectance": {"wavelength_nm": 440, "reflectance_percent": 52}, "interband_ε2": {"0.5 eV": 71, "0.75 eV": 53, "1 eV": 29, "1.25 eV": 19, "1.5 eV": 18, "2 eV": 18, "3 eV": 16, "5 eV": 6.9}, "plasmonic_quality_−ε1/ε2_at_633_nm": 0.28, "colour_CIELAB": {"L*": 79, "a*": 2, "b*": 2, "C*": 3}, "sunlight_absorbed_by_an_opaque_piece_percent": 37, "daylight_through_a_10_nm_film_percent": 26, "width_of_hyperbolic_range_eV": 0.0, "absorption_of_a_small_sphere_in_water_um2_per_um3": {"400 to 700 nm": 16, "700 to 1350 nm": 4.9}, "mean_interband_ε2_from_800_to_2500_nm": 35}, "ground_state": {"method": "r²SCAN", "program": "dft", "energy_above_hull_meV_per_atom": 75, "magnetic_order": "none"}, "notes_on_the_results": {"notes": ["The free electrons' plasma energy is 4.97 eV (3.9 along a, 4.5 along b and 6.2 along c). The plasmon is given for light polarised along c, where the crystal conducts best. With the transitions between bands, the lowest plasmon lies at 15.17 eV, where that polarisation's ε₁ rises through zero and ε₂, with the free electrons' part, is 0.53.", "Up to 8 eV, the mean ε₂ of the transitions between bands has a local peak of 23 at 1.7 eV. For light polarised along c, the ε₂ of the transitions between bands is already over 1 at 0.3 eV, the lowest energy that is looked at, so no onset is given. A clear window, in which it stays under 1 just above the plasmon, is looked for only where the plasmon lies under 5 eV.", "At 633 nm, by axis, ε is 1.2 + 18i along a, −9.6 + 25i along b and −7.3 + 12i along c. Depending on the polarisation, it reflects 51% along a, 65% along b and 61% along c, a contrast of 14 points.", "The absorption of a small sphere of it in water has no strong, clear peak between 0.5 and 5 eV, but rises to 69 μm² per μm³ by 5 eV. The sphere's plasmon needs ε₁ near −3.5 and a small ε₂.", "From 1.00 eV to 3.20 eV, ε₁ is negative for one polarisation and positive for another. But to count as hyperbolic it has to be larger in size than ε₂ in both, and no such range is 0.05 eV wide. Within that stretch it comes nearest at 1.44 eV, where ε is 12 + 19i along a, −8.6 + 20i along b and −20 + 15i along c."]}, "run_times": {"this_property": ["r²SCAN single point with independent-particle optics (6 atoms, 9×9×9 k-mesh, 70 bands, k·p interpolation between the k-points): 58 s on 4 vCPUs (Intel Xeon)."]}}